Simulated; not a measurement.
{"formula": "Sc3HfGa4", "space_group": "Pmma", "property": "electric field gradients and quadrupole couplings", "method": {"name": "r²SCAN", "program": "dft", "known_error": "In our tests on 74 crystals, none a known magnet or with a U, 83 quadrupole couplings lay typically 10% from the measured ones, but small ones can be far off, and in four salts with nearly degenerate d orbitals Fe's Mössbauer splittings were mostly 1.6 to 3 times too large."}, "notes": ["The gradients are for atoms at rest. Vzz is the tensor's principal value of largest size. A coupling is the size of eQVzz/h, for the isotope's tabulated quadrupole moment Q (Stone, IAEA, INDC(NDS)-0833, 2021). A site's number counts its element's sites in the structure's order.", "Spin–orbit coupling is left out, which can move the gradients at and beside Hf. In our tests it moved some heavy elements' by next to nothing, and Bi's in Bi₂Se₃ by over half.", "The gradients are those of the magnetic state, whose order, uneven filling of the orbitals or slight distortion can give a site a gradient or an asymmetry that the structure's symmetry forbids. Where it makes a site's atoms differ, the largest is given. An NQR line leaves out the hyperfine field of that order, which would split it."], "caution": "Some of these results are doubtful; see the notes after them.", "structure": {"cell": {"a": 9.642, "b": 6.176, "c": 4.953}, "sites": [["Sc", "2a", 0, 0, 0], ["Sc", "2e", 0.25, 0, 0.4028], ["Sc", "2f", 0.25, 0.5, 0.3982], ["Hf", "2b", 0, 0.5, 0], ["Ga", "4h", 0, 0.2517, 0.5], ["Ga", "4k", 0.25, 0.2531, 0.8897]], "relaxed_in": "r²SCAN", "starting_structure": "a calculated one from the Alexandria database"}, "values": {"sites": {"Sc1": {"Vzz_1e21_V_per_m2": -2.35, "asymmetry": 0.35, "isotope": "45Sc", "quadrupole_coupling_size_MHz": 12.5, "highest_NQR_line_MHz": 2.65}, "Sc2": {"Vzz_1e21_V_per_m2": -0.73, "asymmetry": 0.22, "isotope": "45Sc", "quadrupole_coupling_size_MHz": 3.86, "highest_NQR_line_MHz": 0.824}, "Sc3": {"Vzz_1e21_V_per_m2": -0.47, "asymmetry": 0.35, "isotope": "45Sc", "quadrupole_coupling_size_MHz": 2.53, "highest_NQR_line_MHz": 0.534}, "Hf": {"Vzz_1e21_V_per_m2": 6.28, "asymmetry": 0.55, "isotope": "177Hf", "quadrupole_coupling_size_MHz": 512, "highest_NQR_line_MHz": 106}, "Ga1": {"Vzz_1e21_V_per_m2": -8.21, "asymmetry": 0.31, "Vzz_axis": "at 51° to its shortest bond (to Sc)", "isotope": "69Ga", "quadrupole_coupling_size_MHz": 33.9, "highest_NQR_line_MHz": 17.2}, "Ga2": {"Vzz_1e21_V_per_m2": 3.35, "asymmetry": 0.21, "Vzz_axis": "towards a neighbouring Ga", "isotope": "69Ga", "quadrupole_coupling_size_MHz": 13.9, "highest_NQR_line_MHz": 6.98}}}, "ground_state": {"method": "r²SCAN", "program": "dft", "energy_above_hull_meV_per_atom": 113, "magnetic_order": "antiferromagnetic"}, "notes_on_the_results": {"notes": ["By Löwdin's projections, Ga1's p orbital along the axis of Vzz holds 0.97 electrons, and the two across it 0.75 each on average; Ga2's p orbital along the axis of Vzz holds 0.77 electrons, and the two across it 0.85 each on average. These counts move charge from anions to cations, so they compare only between sites with like neighbours, and to about 0.03 electron. In our tests such counts followed large changes of a gradient, but not always those of about 10%.", "At Sc1, Sc2, Sc3 and Hf, a coarser mesh of k-points may change the gradient by up to a quarter, or by 0.04 × 10²¹ V/m² where it is small.", "The remaining notes are on the crystal's structure and ground state.", "DFT often gives a metal weak moments that the real one lacks, so this one's may not be real."]}, "run_times": {"this_property": ["r²SCAN single point with electric field gradients, 2 runs (32 atoms, spin-polarised): 4.3 min (90 k-points) and 8.9 min (200 k-points) on 16 vCPUs (Intel Xeon).", "r²SCAN single point (32 atoms, 160 k-points, spin-polarised): 3.4 min on 16 vCPUs (AMD EPYC).", "Together these used 4.4 vCPU-hours."]}}